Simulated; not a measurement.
{"formula": "BaMgAgSn2", "space_group": "I-4m2", "property": "Mössbauer parameters", "of": {"nucleus": "119Sn"}, "method": {"name": "r²SCAN", "program": "dft", "known_error": "In our tests its isomer shifts missed 27 measured ones by 0.12 mm/s on average, and its splittings were typically a quarter off, and too large for tin(II)."}, "notes": ["The parameters are for atoms at rest. Velocities are for the γ ray of 23.87 keV. The splitting has the sign of eQVzz, for the excited level's tabulated quadrupole moment Q of −132 mb (Stone, IAEA, INDC(NDS)-0833, 2021).", "The isomer shift is against CaSnO₃ or SnO₂, from the density at the nucleus by a straight line that is fitted to the measured shifts of 27 sites. How well it ranks similar crystals hasn't been tested.", "Spin–orbit coupling is left out, which can move the gradients at and beside Sn. In our tests it moved some heavy elements' by next to nothing, and Bi's in Bi₂Se₃ by over half.", "Where the asymmetry is near 1, the signs and Vzz's axis say little."], "values": {"sites": {"Sn": {"isomer_shift_mm_per_s": 1.94, "quadrupole_splitting_mm_per_s": 1.05, "Vzz_1e21_V_per_m2": -11.2, "asymmetry": 0.9, "Vzz_axis": "at right angles to c"}}}, "structure": {"cell": {"a": 4.8, "c": 12.168}, "sites": [["Ba", "2a", 0, 0, 0], ["Mg", "2c", 0, 0.5, 0.25], ["Ag", "2d", 0, 0.5, 0.75], ["Sn", "4e", 0, 0, 0.3814]], "relaxed_in": "r²SCAN", "starting_structure": "a calculated one from the Alexandria database"}, "ground_state": {"method": "r²SCAN", "program": "dft", "energy_above_hull_meV_per_atom": 0, "magnetic_order": "none"}, "notes_on_the_results": {"notes": ["By Löwdin's projections, Sn's valence shell holds 1.50 s and 3.37 p electrons, of which the p orbital along the axis of Vzz holds 1.26 electrons, and the two across it 1.05 each on average. These counts move charge from anions to cations, so they compare only between sites with like neighbours, and to about 0.03 electron. In our tests such counts followed large changes of a gradient, but not always those of about 10%. In a few test crystals an s electron was worth about +3.6 mm/s of shift, and a p electron −0.4."]}, "run_times": {"this_property": ["r²SCAN single point with electric field gradients (5 atoms, 3,087 k-points): 14 s on 16 vCPUs (AMD EPYC).", "r²SCAN single point with electric field gradients (5 atoms, 1,600 k-points): 22 s on 4 vCPUs (AMD EPYC).", "r²SCAN single point (5 atoms, 800 k-points): 22 s on 4 vCPUs (AMD EPYC).", "Together these used 6.7 vCPU-minutes."]}}